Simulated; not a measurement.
{"formula": "ScAl3C3", "space_group": "P6_3/mmc", "property": "orbital make-up of the electronic states", "method": {"name": "r²SCAN, with Löwdin's projections of the states", "program": "our DFT code", "known_error": "In our tests on 61 crystals, our DFT code and VASP agreed within 0.05 eV on a centre and 1 point on a share nine times in ten, but another choice of orbitals often changes a share by 10 to 60% of itself, and typically moves a centre by 0.1 eV, or by 0.3 for an early metal's d and 0.7 for a metal's p."}, "notes": ["Our DFT code projects the states on free atoms' orbitals, made orthogonal by Löwdin's method, and our own script averages over energy, so counts and shares are approximate.", "A shell's centre is the mean energy of the middle 80% of its filled states, over all its element's atoms, and its marks are the means around their 10% and 90% points. Its count includes its share of the bonds, so a formally empty shell has one too.", "Energies are from the valence-band top, and states are counted down to −17 eV. A shell may have gaps between its marks, so its centre is a mean and needn't be a level. Weight in a distant band can pull a mark far out, and the centre too.", "The shares of the highest filled and the lowest empty state are means over any states that are degenerate with them. Those within 0.3 eV can differ, since a flatter band nearby can outweigh that state.", "The rest of the states lies in shells that aren't named, such as most elements' outer s, or in no orbital, as between the atoms. Most metals' empty p shells aren't projected on, so their neighbours' counts and shares take in part of that weight.", "The d shell of Sc is wide enough to take in part of the neighbours' states, so its weight in the filled states can be too high.", "The remaining notes are on the crystal's structure and ground state.", "In an intermetallic compound, boride, carbide or silicide of a transition metal, the gap in r²SCAN can be too wide as well as too narrow."], "structure": {"cell": {"a": 3.346, "c": 16.722}, "sites": [["Sc", "2a", 0, 0, 0], ["Al", "2c", "1/3", "2/3", 0.25], ["Al", "4f", "1/3", "2/3", 0.6295], ["C", "2d", "1/3", "2/3", 0.75], ["C", "4f", "1/3", "2/3", 0.0869]], "relaxed_in": "r²SCAN", "starting_structure": "a calculated one from the Materials Project"}, "values": {"filled_shells": {"Sc 3d": {"electrons_per_atom": 1.7, "centre_eV": -3.39, "lower_mark_eV": null, "upper_mark_eV": -1.5}, "Al 3p": {"electrons_per_atom": 1.6, "centre_eV": null, "lower_mark_eV": null, "upper_mark_eV": -2.2}, "C 2p": {"electrons_per_atom": 3.8, "centre_eV": -3.23, "lower_mark_eV": -6.1, "upper_mark_eV": -1.3}}, "shares_within_0.3_eV_of_the_valence_band_top_percent": {"C 2p": 91, "Sc 3d": 2, "Al 3p": 2, "the rest": 5}, "shares_within_0.3_eV_of_the_conduction_band_bottom_percent": {"Sc 3d": 63, "C 2p": 12, "Al 3p": 11, "the rest": 14}, "shares_of_the_highest_filled_state_percent": {"C 2p": 95, "the rest": 5}, "shares_of_the_lowest_empty_state_percent": {"Sc 3d": 62, "Al 3p": 12, "C 2p": 9, "the rest": 18}}, "ground_state": {"method": "r²SCAN", "program": "our DFT code", "energy_above_hull_meV_per_atom": 0, "magnetic_order": "none"}, "notes_on_the_results": {"notes": ["Part of Al 3p lies far down, among the s bands, which pull its lower mark down to −12.5 eV, and can pull its centre too, which comes out at −6.65 eV, so neither is given as a value.", "Part of Sc 3d lies far down, among the s bands, which pull its lower mark down to −8.9 eV, so that isn't given as a value.", "The remaining notes are on the crystal's structure and ground state.", "The crystal's relaxation began in space group P6_3mc with 14 atoms in the primitive cell, and ended within 0.03 Å of the higher symmetry of space group P6_3/mmc."]}, "run_times": {"this_property": ["Our DFT code, r²SCAN single point with density of states (14 atoms, 300 k-points, 1,444-point k-mesh for the density of states): 10 s on 16 vCPUs (AMD EPYC)."]}}